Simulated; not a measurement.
{"film": "amorphous In–Ga oxide (In:Ga = 1:2)", "defect": "one H in an oxygen vacancy", "method": "Plane-wave PAW DFT in VASP 6.6.1, with the potentials In_d, Ga_d_GW, Zn, O and H, at 450 eV, in a periodic amorphous cell of about 72 metal atoms, made self-consistent at the one k-point (¼, ¼, ¼). Each run begins with a rough one in PBEsol, which in a charged cell gives a BRMIX warning, as it starts from neutral atoms. Every run is a single point at a structure that r²SCAN relaxed in our DFT code, in a cell that a learned potential had quenched. A defect's structure is a minimum from a search about one site. It needn't be the lowest there, nor its charge the stable one. The cell has one defect for about 100 O, and a uniform background cancels any charge. Its O are matched to the perfect film's by the least movement, which also names any vacant site, and a distance from the defect is from the nearest of that site and its H. r²SCAN and LAK are meta-GGAs, and HSE06 is a screened hybrid. A quadrupole coupling, as NMR sees it, is C_Q = eQV_zz/h, where V_zz is the largest principal value in size of the electric field gradient at the nucleus, with the atoms at rest and no spin. η is that tensor's asymmetry, from 0 to 1, and near 1 the sign of C_Q means little. Q is 2.85783 for ²H, −25.58 for ¹⁷O, 772 for ¹¹⁵In, 107 for ⁷¹Ga and 122 for ⁶⁷Zn, in mb (Pyykkö, Mol. Phys. 116, 1328, 2018), the last good to 8%. The cores are frozen, so their polarisation is left out. The atoms described are any H, any hydroxyl's O, the nearest metal to any H on metal and, where electrons are trapped, the nearby metal or pair of metals whose spheres gain most s electrons in r²SCAN. Beside an H, those must also match the metals that hold the electrons in our DFT code. If that leaves no O or no metal, the most changed one is added, which is that within 4 Å whose 1s level the defect moves most, up or down. In, Ga and Zn count as bonded to O within 2.65, 2.35 and 2.5 Å, and to H within 2.45, 2.2 and 2.25, and H to O within 1.3.", "film's_making": "The film is modelled by 8 cubic, periodic and stoichiometric cells of 180 atoms, with no surface and no hydrogen of their own. A learned potential cooled each from a melt, at 10 K/ps from 1,900 to 700 K, at no pressure. r²SCAN relaxed the cells to zero pressure, though a cube keeps a shear stress of about 1 GPa, and aged them: it put a vacancy (neutral, and +2) or a proton at each O, or a hydride beside each metal atom, relaxed, undid that and relaxed again, and kept any form that was over 0.04 eV lower with no O–O or metal–metal bond. A wider search can still find lower ones. A sputtered or ALD film isn't made so, and its structure may differ.", "known_errors": "Against PySCF's r²SCAN with all electrons in 11 small molecules, the gradients at In, Ga and Zn were on average 10 to 12% too small with the usual potentials, and 2 to 4% with semicore ones, which free the next s and p shells. With either they were about 4% too small at O, and 3% too large at H. In four cells of amorphous InGaZnO₄, semicore potentials raised In's by 10%, Ga's by 9% and Zn's by 4%. No value here is corrected for that. In five defects' cells with the usual potentials, a cutoff of 600 eV or four k-points moved an element's in r²SCAN by under 1% on average. No larger cell was tried, and no second code has repeated a film.", "lab_check": "Against seven measured couplings of Zn, Ga and O in crystalline oxides and hydroxides, r²SCAN's median miss was 20%, which misses our bar of 15%, LAK's 20% and HSE06's 18%. r²SCAN's were 20 to 26% too small at three Ga, 43% at the one Zn, and up to 17% too large at three O. With semicore potentials, which we tried afterwards, its median miss was 18%. We found none at In or H, or in a film.", "series": "Quadrupole couplings: single H atoms in oxygen vacancies in amorphous In–Ga oxide (In:Ga = 1:2)", "cell": {"name": "cell 3, site 164", "atoms_with_no_defect": "In24 Ga48 O108", "side_Å": 12.97, "film's_density_g/cm³": 5.82}, "charge": "−1", "hydrogen_is": "H on metal", "metals_about_the_vacant_site_in_the_perfect_film": "InGa2", "atoms_within_4_Å_of_the_defect_or_described_below,_by_their_numbers_in_this_cell,_xyz_in_Å": "the vacant site: -1.16 -1.22 2.08; H 179: 0.00 0.00 0.00; Ga 49: -0.69 -0.94 2.66; Ga 71: -0.91 0.10 -1.43; In 12: 1.96 -0.06 -0.41; O 122: -0.57 0.89 2.49; In 1: -0.14 -2.57 0.51; O 129: 1.53 -1.43 1.08; O 115: -1.45 1.80 -0.63; O 103: 0.76 1.04 -2.03; O 104: -1.01 -1.77 -1.28; O 82: -0.84 -1.95 4.46; Ga 69: -1.69 1.79 1.23; O 92: 2.08 1.77 0.53; Ga 60: -2.67 -2.58 3.98; O 145: -3.19 -0.66 3.99; O 107: -1.97 -3.64 0.57; In 19: 0.81 2.84 -0.71; O 171: -3.46 0.81 1.22; O 162: -3.88 -3.26 2.69; O 93: 0.16 -4.44 2.00; O 151: -0.13 3.31 1.20; Ga 38: -4.29 0.23 2.80; O 108: 2.57 -1.22 -2.11; Ga 68: -1.72 -4.71 1.98; O 123: -2.07 0.22 -2.95; O 125: -1.79 -4.33 3.80; O 98: 1.91 -2.49 3.52; In 11: 0.34 -3.87 4.04", "about_this_form": ["A wider search in r²SCAN has since found a lower form at this site and charge.", "Its H is bonded as at charge +1, and metals nearby trap the two further electrons. Except in Ga-rich films with no In, such forms nearly always lie over their site's form at +1 in HSE06, even with the Fermi level at the conduction edge."], "nuclei": [{"nucleus": "²H of atom 179", "is": "an H on metal", "neighbours_(and_how_many_O_each_metal_has)": "Ga at 1.70 Å (4 O), In at 2.00 Å (5 O); nearest O at 2.35 and 2.40 Å", "C_Q_MHz": {"r²SCAN": 0.04, "LAK": 0.042, "HSE06": 0.042}, "η": {"r²SCAN": 0.52, "LAK": 0.52, "HSE06": 0.53}}, {"nucleus": "¹⁷O of atom 98", "is": "the most changed O within 4 Å", "neighbours_(and_how_many_O_each_metal_has)": "Ga at 1.81 Å (4 O), Ga at 1.85 Å (4 O), In at 2.15 Å (6 O)", "from_the_defect_Å": 3.62, "in_the_perfect_film": "Ga at 1.88 Å (4 O), Ga at 1.96 Å (5 O), Ga at 2.03 Å (5 O), In at 2.33 Å (6 O)", "moved_from_there_Å": 0.48, "in_the_perfect_film_in_r²SCAN": {"C_Q_MHz": 1.97, "η": 0.64}, "C_Q_MHz": {"r²SCAN": 5.18, "LAK": 4.79, "HSE06": 5.41}, "η": {"r²SCAN": 0.11, "LAK": 0.09, "HSE06": 0.12}}, {"nucleus": "⁷¹Ga of atom 71", "is": "the nearest metal to an H on metal", "neighbours": "O at 1.87, 1.92, 1.96 and 2.00 Å; H at 1.70 Å; nearest metal In at 3.05 Å", "from_the_defect_Å": 1.7, "in_the_perfect_film": "O at 1.80, 1.83, 1.87 and 1.94 Å; nearest metal In at 3.25 Å", "moved_from_there_Å": 0.13, "in_the_perfect_film_in_r²SCAN": {"C_Q_MHz": 22.4, "η": 0.69}, "C_Q_MHz": {"r²SCAN": 28.5, "LAK": 28.8, "HSE06": 29.5}, "η": {"r²SCAN": 0.04, "LAK": 0.03, "HSE06": 0.06}}, {"nucleus": "⁷¹Ga of atom 49", "is": "a metal with a share of the trapped electrons", "neighbours": "O at 1.84 and 2.07 Å; nearest metal In at 2.75 Å", "from_the_defect_Å": 0.8, "in_the_perfect_film": "O at 1.85, 1.94, 1.94, 2.03 and 2.11 Å; nearest metal Ga at 2.86 Å", "moved_from_there_Å": 1.15, "s_electrons_gained_in_r²SCAN": 0.29, "in_the_perfect_film_in_r²SCAN": {"C_Q_MHz": 24.6, "η": 0.71}, "C_Q_MHz": {"r²SCAN": -43.7, "LAK": -44.9, "HSE06": -44.8}, "η": {"r²SCAN": 0.95, "LAK": 0.94, "HSE06": 0.93}}], "other_atoms_within_4_Å": {"columns": "the atom (and its neighbours), its distance from the defect in Å, C_Q in MHz in the perfect film in r²SCAN, the same here in r²SCAN, LAK and HSE06, and η here in r²SCAN", "rows": ["In 12 (5 O and 1 H, was 6 O) 2.00 -231 -116 -115 -121 0.97", "O 122 (InGa2) 2.23 4.30 5.56 5.24 5.75 0.39", "In 1 (5 O, was 6 O) 2.30 -166 -156 160 -164 0.99", "O 129 (In2Ga) 2.36 4.95 3.74 3.42 3.97 0.81", "O 115 (InGa3, was InGa2) 2.40 5.19 4.39 4.24 4.45 0.37", "O 103 (In2Ga2) 2.40 2.89 2.44 2.35 2.51 0.52", "O 104 (In2Ga) 2.41 3.90 -3.57 -3.32 -3.77 0.76", "O 82 (InGa3) 2.51 1.45 2.62 2.54 2.58 0.79", "Ga 69 (5 O) 2.76 -12.6 -23.8 -24.1 -24.6 0.56", "O 92 (In2Ga) 2.78 5.43 6.00 5.59 6.23 0.61", "Ga 60 (5 O) 2.79 15.5 8.7 8.7 9.0 0.75", "O 145 (InGa2) 2.84 5.30 5.11 4.76 5.36 0.15", "O 107 (In2Ga) 2.97 -4.90 4.68 -4.42 4.91 0.99", "In 19 (6 O) 3.04 -287 -287 -286 -302 0.90", "O 171 (Ga3) 3.18 6.13 5.61 5.27 5.78 0.17", "O 162 (In2Ga) 3.46 4.65 4.19 3.98 4.36 0.41", "O 93 (In3Ga) 3.48 1.30 2.13 2.03 2.23 0.56", "O 151 (In2Ga2) 3.52 4.61 3.24 3.12 3.35 0.27", "Ga 38 (4 O) 3.53 -14.4 15.3 15.1 15.8 0.47", "O 108 (In2Ga2) 3.54 -2.78 -2.29 -2.13 -2.41 0.86", "Ga 68 (4 O) 3.54 30.6 26.9 27.1 27.7 0.61", "O 123 (InGa2) 3.61 6.03 6.05 5.65 6.31 0.16", "O 125 (InGa2) 3.61 2.17 -2.15 -2.09 -2.18 0.59", "In 11 (6 O) 3.62 -228 142 139 150 0.73"]}, "run_times": ["r²SCAN ground state, with core levels and field gradients, in VASP, 2 runs (180 atoms): 726 to 1,068 s each on 16 vCPUs (AMD EPYC, Intel Xeon).", "LAK ground state, with core levels and field gradients, in VASP (180 atoms): 922 s on 16 vCPUs (AMD EPYC).", "HSE06 ground state, with core levels and field gradients, in VASP (180 atoms): 2,394 s on 16 vCPUs (AMD EPYC)."]}